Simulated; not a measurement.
{"formula": "TeO2", "space_group": "P4_12_12", "property": "band gap's change with temperature", "method": {"name": "the non-adiabatic theory of Allen, Heine and Cardona, with r²SCAN's electrons and harmonic phonons from displaced atoms in a supercell, and a learned potential's thermal expansion", "program": "VASP 6.6.1, with our DFT code for the Born charges, the electronic permittivity and the expansion's effect on the gap; UPET 0.3.1 for the learned potentials; phonopy 4.13.0 to test the phonons; and our own scripts for the force constants, the longest polar waves, Fröhlich's estimate and the expansion", "known_error": "In our tests on tetrahedral group IV, III–V and II–VI semiconductors, 12 slopes near 300 K were typically 12% off measurement, mostly too gentle, and 15 zero-point shifts 40% off (most against the values in Miglio et al., arXiv:2011.12765), mostly too large in size, but other crystals may err far more: in LiH the method missed nearly all of the gap's measured fall from 0 to 300 K."}, "notes": ["Each shift, and each change of the cell, is from the static crystal, whose atoms are at rest. A band edge's shift is positive upward in energy. The edges' wave vectors are the ground state's, and a real or warm crystal may order its valleys otherwise. Excitons, spin–orbit coupling and the phonons' anharmonicity are left out.", "The thermal expansion is by the quasi-harmonic approximation to first order, in the learned potential PET-OMAD, on a structure that the potential relaxed and DFT didn't. Its strains are put on the cell that is given, and DFT gives their effect on the gap.", "Such potentials' expansions are typically 10 to 20% off measurement, and sometimes far more, and they often err on which axis expands more.", "The phonons were calculated in one supercell, of 96 atoms and with one wave vector for its electrons, and interpolated to a mesh of 16×16×10, with a correction for longer polar waves.", "A broadening of the levels by 20 meV leaves the polar phonons' part of the slope unsure by about 20%, and usually too steep.", "The interpolation has the atoms' dipoles but not their quadrupoles, which overstates the piezoelectric coupling to sound, and can steepen the gap's fall by a few hundredths of a meV/K.", "With Te, spin–orbit coupling can change an edge and its shift.", "Fröhlich's binding, αħω, is what the field of the polar phonons alone would give a carrier at its band edge, and is only for comparison. Its mass is the square of the mean of √m over directions and over the edge's bands, a polar phonon's energy from the edge.", "A band edge's k is in the reciprocal vectors of the cell that is given.", "The gap at 300 K is the ground state's gap without spin–orbit coupling plus the shift, so it has that gap's error.", "The remaining notes are on the crystal's structure and ground state.", "The gap in r²SCAN is typically 20 to 30% too narrow, by our tests."], "structure": {"cell": {"a": 4.845, "c": 7.7}, "sites": [["Te", "4a", 0.0299, 0.0299, 0], ["O", "8b", 0.1392, 0.2618, 0.1841]], "relaxed_in": "r²SCAN", "starting_structure": "a measured one from the Crystallography Open Database"}, "values": {"slope_at_300_K_meV_per_K": -0.82, "zero_point_shift_meV": -420, "shift_at_300_K_meV": -574, "change_from_0_to_300_K_meV": -154, "band_gap_at_300_K_in_r²SCAN_eV": 2.85, "by_vibrations_at_a_fixed_lattice": {"slope_at_300_K_meV_per_K": -0.8, "zero_point_shift_meV": -413, "shift_at_300_K_meV": -562}, "by_thermal_expansion": {"slope_at_300_K_meV_per_K": -0.03, "zero_point_shift_meV": -7, "shift_at_300_K_meV": -12}, "valence_edge_at_a_fixed_lattice": {"at": "a point near k = (0.33, 0, 0)", "slope_at_300_K_meV_per_K": 0.41, "zero_point_shift_meV": 230, "shift_at_300_K_meV": 307}, "conduction_edge_at_a_fixed_lattice": {"at": "a point near k = (0.24, 0.24, 0)", "slope_at_300_K_meV_per_K": -0.38, "zero_point_shift_meV": -183, "shift_at_300_K_meV": -255}, "frohlich_coupling": {"hole": 3.8, "electron": 2.5}, "frohlich_binding_meV": {"hole": 220, "electron": 144}, "frohlich_mass_m_e": {"hole": 2.5, "electron": 1.1}, "mean_electronic_permittivity": 5.0, "mean_static_permittivity": 20.5, "mean_polar_phonon_meV": 58, "mean_phonon_meV": 40, "rms_displacement_along_one_axis_pm": {"O": {"0 K": 6.3, "300 K": 11.3}, "Te": {"0 K": 3.4, "300 K": 8.5}}, "volume_change_in_a_learned_potential_percent": {"0 K": 0.58, "300 K": 1.2}, "axes_change_at_300_K_in_a_learned_potential_percent": {"a": 0.59, "c": 0.01}}, "measured": ["Measured: electronic permittivity 5.38 (alpha, tetragonal paratellurite, single crystal, along c, 300 K, FT-IR reflectance).", "Measured: optical gap 3.69 eV (from a Tauc plot for an indirect gap, at room temperature, by diffuse reflectance, on a powder).", "Measured: optical gap 3.75 eV (α).", "Measured: static permittivity 23.4 (single crystal, 298 K).", "Measured: static permittivity 23.44 (paratellurite, single crystal, 300 K)."], "ground_state": {"method": "r²SCAN", "program": "our DFT code", "energy_above_hull_meV_per_atom": 0, "band_gap_eV": 3.43, "band_gap_with_spin_orbit_eV": 3.34, "magnetic_order": "none"}, "notes_on_the_results": {"notes": ["A second learned potential, PET-OMat, gives its own expansion, likewise of a structure that it relaxed, which moves the gap by −11 meV at 0 K and −27 meV at 300 K, with a slope of −0.083 meV/K.", "Halving that mesh moves the shifts at 0 and 300 K by 9 and 3 meV, and the slope by 0.02 meV/K.", "In VASP's runs for the vibrations, the gap between the wave vectors of the ground state's edges is 3.40 eV before any shift."]}, "run_times": {"this_property": ["Our DFT code, r²SCAN single point, 8 runs (12 atoms): from 6 s (75 k-points) to 20 s (216 k-points) on 4 vCPUs, summing to 2.2 min.", "Our DFT code, r²SCAN DFPT permittivity and Born charges with their ground state (12 atoms, 75 k-points, 144-point k-mesh for the field's response in a reduced basis): 63 s on 16 vCPUs (Intel Xeon).", "The learned potential PET-OMAD, relaxation, and quasi-harmonic phonons in supercells (12-atom unit cell): 2.3 min on 4 vCPUs (Intel Xeon).", "Our DFT code, r²SCAN single point with band energies, 8 runs (12 atoms, 75 k-points): from 5 s (bands at 1 k-point) to 30 s (bands at 38 k-points) on 4 vCPUs, summing to 3.0 min.", "The learned potential PET-MAD, relaxation, and quasi-harmonic phonons in supercells (12-atom unit cell): 82 s on 4 vCPUs (Intel Xeon).", "The learned potential PET-OMat, relaxation, and quasi-harmonic phonons in supercells (12-atom unit cell): 1.9 min on 4 vCPUs (Intel Xeon)."]}}